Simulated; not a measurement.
{"formula": "Cu3AsS3Se", "space_group": "I-42m", "property": "random alloy", "of": {"alloy": "Cu3As(S1-xSex)4", "x": 0.25}, "method": {"name": "r²SCAN on a special quasirandom cell of 96 atoms, at 0 K and without the entropy of mixing; the gap is HSE06's without spin–orbit coupling, self-consistent on one k-point, plus what a dense mesh adds in the end members, and with degenerate band edges averaged", "program": "The DFT code, and icet 4.0 for the arrangement", "known_error": "In our tests on 80 compounds of Cu or Ag, HSE06 missed the measured gap by 0.35 eV on average, and was usually too narrow; in 15 alloys, mostly of tetrahedral semiconductors, its bowing was 0.2 eV off on average."}, "notes": ["The distances are means over each shared site's 4 nearest atoms.", "Coordinates of k are in the reciprocal axes of the conventional cell."], "structure": {"cell": {"a": 5.333, "c": 10.632}, "sites": [["Cu", "2a", 0, 0, 0], ["Cu", "4d", 0, 0.5, 0.25], ["As", "2b", 0, 0, 0.5], [{"S": 0.75, "Se": 0.25}, "8i", 0.2512, 0.2512, 0.1266]], "relaxed_in": "r²SCAN", "starting_structure": "one between the relaxed Cu3AsS4 and Cu3AsSe4, both begun in the structure of Cu3AsS4, which is a calculated one from the Materials Cloud three-dimensional crystals database, as copied in the data set Massive Atomic Diversity"}, "values": {"band_gap_eV": 0.43, "band_gap_with_spin_orbit_eV": 0.41, "gap_type": "indirect", "valence_top_at": "Γ", "conduction_bottom_at": "zone-boundary point k = (0.5, 0.5, 0)", "least_direct_gap_eV": 0.6, "gaps_to_the_conduction_edge_at_other_points_eV": {"zone-boundary point k = (0.5, 0.5, 0.5)": 0.76}, "bowing_at_this_x_eV": 0.47, "bowing_with_spin_orbit_eV": 0.53, "end_members_gaps_in_this_structure_eV": {"Cu3AsS4": 0.73, "Cu3AsSe4": -0.1}, "mixing_energy_meV_per_atom": 5.4, "interaction_parameter_eV_per_shared_site": 0.058, "formation_energy_eV_per_atom": -0.257, "density_g_per_cm3": 4.84, "volume_Å3_per_atom": 18.9, "volume_above_vegards_law_percent": 0.0, "mean_nearest_neighbour_distances_Å": {"Cu–S": 2.28, "Cu–Se": 2.4, "As–S": 2.28, "As–Se": 2.4}}, "ground_state": {"method": "r²SCAN", "program": "dft", "energy_above_hull_meV_per_atom": 34}, "notes_on_the_results": {"notes": ["The gap with spin–orbit coupling is HSE06's, less the 0.02 eV that the coupling takes from r²SCAN's gap in this cell.", "Cu3AsSe4's gap counts as negative, since its bands are inverted.", "Among measured and predicted phases the hull is of Cu9As4S12 (R3), CuSe (P-3m1) and Se, and lies 29 meV per atom below the end members in this structure, from which the mixing energy is taken.", "The mixing energy takes the end members on the cell's own k-points, and would be 5.5 meV per atom with them on their usual meshes. In our tests on small cells of metals, the k-points left errors of up to 4 meV per atom in the mixing energy.", "The structure is the supercell's average, in Cu3AsS4's symmetry, and the atoms lie up to 0.22 Å from its sites. A learned potential took the relaxation's first steps, and DFT finished it.", "The formation energy is relative to fcc Cu, black As (not its usual form), orthorhombic S₈ and trigonal Se."]}, "run_times": {"this_property": ["r²SCAN single point, 6 runs (8 atoms): from 9 s (245 k-points, light settings) to 17 s (75 k-points, spin-polarised) on 4 vCPUs, summing to 75 s.", "r²SCAN relaxation (8 atoms, 245 k-points, 5 steps): 10 s on 4 vCPUs (AMD EPYC 9R45).", "r²SCAN single point with band energies, 2 runs (8 atoms, 400 k-points): 16 s (bands at 14 k-points) and 31 s (bands at 153 k-points) on 4 vCPUs (AMD EPYC).", "r²SCAN single point with band energies (8 atoms, 400 k-points, bands at 463 k-points): 16 s on 16 vCPUs (AMD EPYC).", "The learned potential PET-MAD, first guess at the structure, which DFT may not use (8 atoms): 11 s on 4 vCPUs (Intel Xeon).", "r²SCAN single point, 7 runs (8 atoms): from 11 s (200 k-points, light settings) to 23 s (600 k-points) on 4 vCPUs (AMD EPYC), summing to 2.0 min.", "r²SCAN single point, 3 runs: from 20 s (8 atoms, 720 k-points) to 5.7 min (96 atoms, 60 k-points) on 16 vCPUs (AMD EPYC), summing to 6.7 min.", "r²SCAN relaxation (8 atoms, 245 k-points, 4 steps): 25 s on 4 vCPUs (AMD EPYC).", "r²SCAN relaxation (96 atoms, 2×2×2 k-mesh, 4 steps): 96 s on 16 vCPUs (AMD EPYC).", "r²SCAN single point with band energies, 5 runs (8 atoms): from 7 s (12 k-points, bands at 3 k-points) to 33 s (245 k-points, bands at 114 k-points) on 4 vCPUs (AMD EPYC), summing to 77 s.", "r²SCAN single point with band energies, 2 runs: 24 s (8 atoms, 245 k-points, bands at 392 k-points) and 36 s (96 atoms, 1 k-point, bands at 4 k-points) on 16 vCPUs (AMD EPYC).", "The learned potential PET-MAD, relaxations of the shaken end members, with the choice of their supercell (96 atoms): 56 s on 4 vCPUs (Intel Xeon).", "HSE06 single point with band energies, 4 runs (8 atoms, bands at 3 k-points): from 16 s (12 k-points) to 37 s (5×5×5 k-mesh) on 16 vCPUs (AMD EPYC), summing to 95 s.", "icet and the learned potential PET-MAD, search for a special quasirandom structure, and its relaxation to start DFT from (96 atoms): 48 s on 4 vCPUs (AMD EPYC).", "r²SCAN+SOC single point with band energies, 2 runs (8 atoms, 12 k-points, bands at 3 k-points): 16 to 28 s each on 4 vCPUs (AMD EPYC).", "r²SCAN+SOC single point with band energies (96 atoms, 1 k-point, bands at 2 k-points): 58 s on 16 vCPUs (AMD EPYC).", "HSE06 single point with unfolded bands (96 atoms, 1 k-point, bands at 3 k-points): 28 min on 32 vCPUs (AMD EPYC).", "Together these used 19 vCPU-hours.", "Its runs, timed or not, include those on its pure end members."]}}